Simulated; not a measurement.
{"formula": "In2VF6", "space_group": "P2_1/c", "property": "band gap", "method": {"name": "HSE06, without phonons or spin–orbit coupling", "program": "dft", "known_error": "In our tests on 44 magnetic insulators of 3d metals, HSE06 missed the measured gap, mostly an edge of absorption, by 0.7 eV on average, and was usually too wide."}, "notes": ["Whether the gap is direct is judged in the zone of the magnetic cell, which is twice as large as the crystal's primitive cell and folds its bands.", "HSE06 can hold up moments and open a false gap in a compound that is really a metal, as many with one d electron or a mixed valence are.", "HSE06 with spin–orbit coupling isn't set up here for magnets.", "Spin–orbit coupling, which is left out, may change this gap.", "The remaining notes are on the crystal's structure and ground state.", "A non-collinear magnetic order, of which none was calculated, may be lower.", "r²SCAN+U can choose the wrong magnetic order, or give one to a crystal that really has none."], "values": {"band_gap_eV": 0.93, "gap_type": "indirect, but nearly direct", "least_direct_gap_eV": 0.95, "band_gap_with_spin_orbit_eV": null, "sizes_of_the_largest_moments_within_atomic_spheres_μB": {"V": 1.52, "In": 0.11}}, "structure": {"cell": {"a": 5.887, "b": 7.628, "c": 8.678, "beta": 127.94}, "sites": [["In", "4e", 0.2167, 0.0357, 0.7164], ["V", "2a", 0, 0, 0], ["F", "4e", 0.0546, 0.6392, 0.7038], ["F", "4e", 0.2526, 0.175, 0.1871], ["F", "4e", 0.3312, 0.5965, 0.5166]], "relaxed_in": "r²SCAN+U (U = 1 eV on V)", "starting_structure": "a calculated one from the Alexandria database"}, "ground_state": {"method": "r²SCAN+U", "program": "dft", "energy_above_hull_meV_per_atom": 95, "band_gap_eV": 0.45, "magnetic_order": "antiferromagnetic"}, "run_times": {"this_property": ["HSE06 single point with band energies, 2 runs (36 atoms, 16 k-points, bands at 5 k-points, spin-polarised): 1.7 to 2.3 min each on 32 vCPUs (AMD EPYC).", "PBEsol+U single point, 2 runs (36 atoms, 6 k-points, spin-polarised): 21 to 22 s each on 4 vCPUs (AMD EPYC).", "PBEsol+U search for the lowest filling of the orbitals (36 atoms, 6 k-points, spin-polarised, light settings): 4.7 min on 4 vCPUs (AMD EPYC).", "Together these used 2.5 vCPU-hours."]}}